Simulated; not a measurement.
{"series": "V in place of Si at the dislocations of 4H-SiC", "what_changes": "the dislocation", "about": "These values are gathered from the members' own records, and the series may have further members that aren't given here. A pair of members is compared in the methods that have both. The methods disagree on it if two put it in opposite orders, each by more than any stated margin, and it's otherwise too close to tell if one is within that margin. Signs are counted likewise. A percentage is null where the mean size is within the margin. Agreement between methods doesn't show that they're right.", "quantities": [{"quantity": "the binding energy at the best place found, with the Fermi level at mid-gap unless a note says otherwise, in eV (positive for attraction)", "methods_and_checks": ["Plane-wave PAW DFT, on periodic arrays of dislocations 1 to 4 nm apart. r²SCAN relaxed the structures, and the other methods are single points. This kind of calculation missed its small check against measurements. In Si, r²SCAN binds neutral O 44% and neutral B 90% more strongly than measured, and neutral Au 53% more weakly, though measurements average over sites. A weaker check of sites, mostly against images of nitride alloys, passed with 9 of 10: in eight cases in GaN, AlN and diamond (four from one experiment) r²SCAN puts the solute on the observed side of the core, as its size alone would, and in GaN it picks the dislocation that gathers more Al, but not the one that gathers more Mg. Binding energies in other hosts, and the charge levels, are unchecked."], "members": [{"member": "basal 30° Shockley partial (C core)", "r²SCAN": 0.79, "HSE06": 0.76, "dielectric-dependent r²SCAN hybrid": 0.77}, {"member": "basal 30° Shockley partial (Si core)", "r²SCAN": 0.66, "HSE06": 0.65, "dielectric-dependent r²SCAN hybrid": 0.67}, {"member": "basal 90° Shockley partial (C core; double period)", "r²SCAN": 0.91, "HSE06": 0.88, "dielectric-dependent r²SCAN hybrid": 0.9}, {"member": "basal 90° Shockley partial (C core; single period)", "r²SCAN": 1.23, "HSE06": 1.23, "dielectric-dependent r²SCAN hybrid": 1.23}, {"member": "basal 90° Shockley partial (Si core; double period)", "r²SCAN": 0.9, "HSE06": 0.86, "dielectric-dependent r²SCAN hybrid": 0.9}, {"member": "basal 90° Shockley partial (Si core; single period)", "r²SCAN": 1.03, "HSE06": 0.97, "dielectric-dependent r²SCAN hybrid": 1.0}, {"member": "Frank partial of vacancy type (C core)", "r²SCAN": 1.79, "HSE06": 1.73, "dielectric-dependent r²SCAN hybrid": 1.77}, {"member": "Frank partial of vacancy type (Si core)", "r²SCAN": 1.25, "HSE06": 1.18, "dielectric-dependent r²SCAN hybrid": 1.21}, {"member": "threading edge (a-type) dislocation", "note": "Its charge is −1 at the core and 0 in the perfect crystal. In r²SCAN the clean cell would itself take up charge at that Fermi level, so the neutral line isn't the true reference there. Its record lists other doubts.", "r²SCAN": 2.57, "HSE06": 2.44, "dielectric-dependent r²SCAN hybrid": 2.53}], "agreement": {"margin": 0.03, "all methods": {"on_each_member's_sign": {"agree": 9, "disagree": 0}, "on_each_pair's_order": {"agree": 34, "disagree": 0, "too_close_to_tell": 2}}, "HSE06 against r²SCAN": {"on_each_member's_sign": {"agree": 9, "disagree": 0}, "on_each_pair's_order": {"agree": 34, "disagree": 0, "too_close_to_tell": 2}, "mean_difference": -0.0478, "mean_absolute_difference_as_percent_of_the_mean_size": 3.9, "mean_absolute_difference_in_changes_between_members_as_percent_of_their_mean_size": 6.8}, "dielectric-dependent r²SCAN hybrid against r²SCAN": {"on_each_member's_sign": {"agree": 9, "disagree": 0}, "on_each_pair's_order": {"agree": 34, "disagree": 0, "too_close_to_tell": 2}, "mean_difference": -0.0167, "mean_absolute_difference_as_percent_of_the_mean_size": 1.5, "mean_absolute_difference_in_changes_between_members_as_percent_of_their_mean_size": 3.3}}}]}